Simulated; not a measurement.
{"material": "P6₃/mmc Cr₂AlC(0001) on P6₃/mmc C(0001)", "family": "joints between two conductors", "design": {"substrate": "C P6_3/mmc", "film": "Cr2AlC", "fit": 1}, "method": "One abrupt interface between two stoichiometric slabs in vacuum, at 0 K, with the film strained to the substrate. Indices are on the axes of each space group's standard setting. Each crystal was relaxed beforehand in r²SCAN+rVV10 in VASP. The learned potential PET-MAD ranked its faces and endings, and with D3 chose the arrangement, and but for magnetic metals and some other magnets set the film's thinning and inner displacements and each slab's far face, which DFT holds as they are. r²SCAN+rVV10 in our DFT code (PAW, 480 eV, dipole correction) relaxed up to 6 Å on each side of the interface, and the same atoms of each slab alone, for up to three pairs of endings. The values are those of the pair with the highest work of separation less the cost of its two cuts, which is the potential's less what the bare slabs gain in DFT.", "check_against_measurements": {"summary": "The works were compared with published values for 30 pairs. The 6 pairs of solid elements, whose values rest on estimated surface energies, were 0.27 J/m² off (root mean square), but the 24 of a metal on a carbide, nitride or boride, mostly measured as liquid drops and then raised by 28% (the median by which the solid metals' calculated surface energies exceed their liquids' measured surface tensions), were 1.3 J/m² too high on average, and their differences hardly beat predicting none (1.15 against 1.26 J/m²). The work functions of 41 faces, nearly all of elements, were 0.31 eV off, and 0.11 eV too low on average. Works between other compounds, and the distance, are unchecked. About a fifth of the library was added after this comparison: most of its magnets, ordered alloys and semimetals, every crystal of over 24 atoms, and those with Pr, Nd or a noble gas.", "properties": {"work of separation": {"bar": "missed, with an error in a change of 1.18 J/m², against a bar of 0.45 and 1.44 for predicting no change", "least_change_taken_as_resolved": "1.45 J/m²"}, "contact potential": {"bar": "missed, with an error in a change of 0.41 eV, against a bar of 0.30 and 0.82 for predicting no change", "least_change_taken_as_resolved": "0.45 eV"}}}, "warnings": ["Cr₂AlC is taken to have no magnetic order, and so has no spin here, whether or not r²SCAN would give it a moment.", "Nothing tests how far the two crystals would react in time, or whether this interface could be grown. Other faces, endings or oxygen contents can give very different values."], "caution": "Some of these results are doubtful; see the notes after them.", "substrate": {"formula": "C", "space_group": "P6_3/mmc", "lattice_lengths_A": [2.456, 2.456, 6.64], "face": "(0001)", "cells_in_the_ending": 1, "outer_planes_before_relaxing": "C₂, C₂ at 3.3 Å", "bare_work_function_eV": 4.3}, "film": {"formula": "Cr2AlC", "space_group": "P6_3/mmc", "lattice_lengths_A": [2.824, 2.824, 12.603], "face": "(0001)", "cells_in_the_ending": 1, "outer_planes_before_relaxing": "Cr, C at 1.1 Å, Cr at 2.1 Å", "on_the_relaxed_bare_face": "each element's outermost atom lies at a depth of 0.0 Å for Cr, 1.0 Å for C and 4.2 Å for Al", "note": "The lattice lengths are the unstrained crystal's, and the bare levels the strained film's.", "bare_work_function_eV": 4.71}, "fit": "3 cells of Cr₂AlC(0001) on 4 of C(0001), with [01-10] along [11-20], in 20.9 Å² and 56 atoms; the film is strained by +0.4% and +0.4% in the plane and −0.5% along its normal", "values": {"work_of_separation_J_per_m2": 1.68, "shortest_distance_across_A": 2.18, "contact_potential_eV": 0.41}, "standard_errors": {"contact_potential_eV": 0.08}, "definitions": {"work_of_separation_J_per_m2": "The energy to part the interface into two relaxed slabs, with the film still strained.", "shortest_distance_across_A": "The shortest distance between an atom of the substrate and one of the film.", "contact_potential_eV": "The film's work function less the substrate's, on the bare faces that join.", "standard_errors": "Rough allowances for tied endings, a field in a slab, charge in r²SCAN's bands or a semimetal's gap on the k-mesh. They aren't statistical, and leave out the method's own error."}, "search": ["the learned potential PET-MAD, with D3's dispersion, relaxed 32 placings of 2 pairs of endings, and has a work of separation of 1.25 J/m² for this one", "C ends, before relaxing and in one cell of its face, in C₂, C₂ at 3.3 Å", "Cr₂AlC ends, before relaxing and in one cell of its face, in Cr, C at 1.1 Å, Cr at 2.1 Å"], "other_endings": ["in the same DFT with Cr₂AlC ending in Al, Cr at 2.1 Å, which ranks 1.25 J/m² behind: contact potential +0.20 eV and work of separation 0.36 J/m², with a bare work function of 4.50 eV for Cr₂AlC and Al–C nearest across (its joined cell's furthest atom, of C, moved 0.13 Å)"], "bonding": "shortest distance across 2.18 Å (Cr–C, the film's atom first); contacts within 1.17 times their covalent radii and 0.7 Å of both atoms' shortest: Cr–C 28.7 per nm² at 2.18–2.20 Å", "structure": {"cell_A": [[4.912, 0.0, 0.0], [-2.456, 4.254, 0.0], [0.0, 0.0, 38.4]], "symbols": "C C C C C C C C C C C C C C C C C C C C C C C C C C C C C C C C Al Cr C Cr Al Cr C Cr Al Cr C Cr Al Cr C Cr Al Cr C Cr Al Cr C Cr", "substrate_atoms": 32, "positions_from_the_learned_potential_A": [[2.44, 4.25, 7.68], [-0.02, 1.41, 7.68], [2.45, 4.25, 11.19], [1.22, 0.71, 11.19], [-2.4, 4.23, 14.66], [0.06, 1.4, 14.66], [-2.35, 4.15, 17.99], [1.33, 0.62, 18.02], [3.66, 2.12, 7.68], [-1.25, 3.54, 7.68], [3.68, 2.12, 11.19], [-0.01, 2.83, 11.19], [-1.17, 2.11, 14.66], [-1.17, 3.53, 14.66], [-1.13, 2.03, 18.02], [0.1, 2.74, 18.0], [-0.02, 4.25, 7.68], [2.44, 1.41, 7.68], [-0.01, 4.25, 11.19], [3.68, 0.71, 11.19], [0.06, 4.23, 14.66], [2.51, 1.4, 14.66], [0.1, 4.17, 18.0], [3.78, 0.61, 18.0], [1.21, 2.12, 7.68], [1.21, 3.54, 7.68], [1.22, 2.12, 11.19], [2.45, 2.83, 11.19], [1.29, 2.11, 14.66], [1.29, 3.53, 14.66], [1.32, 2.04, 17.99], [2.56, 2.75, 17.99], [1.35, 0.61, 30.72], [0.53, 2.03, 28.54], [2.17, 2.03, 27.49], [1.35, 0.61, 26.41], [0.53, 2.03, 24.33], [1.35, 0.61, 22.23], [2.18, 2.0, 21.17], [0.57, 2.09, 20.12], [-1.1, 2.03, 30.72], [-1.93, 3.44, 28.54], [-0.29, 3.45, 27.49], [-1.11, 2.03, 26.41], [-1.93, 3.45, 24.33], [-1.1, 2.03, 22.23], [-0.32, 3.45, 21.16], [2.91, 3.45, 20.12], [1.35, 3.45, 30.72], [2.99, 0.61, 28.54], [-0.29, 0.61, 27.49], [1.35, 3.44, 26.41], [2.99, 0.61, 24.33], [1.35, 3.45, 22.21], [-0.27, 0.64, 21.17], [3.03, 0.55, 20.12]], "relaxed_positions_A": [[2.44, 4.25, 7.68], [-0.02, 1.41, 7.68], [2.45, 4.25, 11.19], [1.22, 0.71, 11.19], [-2.34, 4.18, 14.54], [0.11, 1.35, 14.54], [-2.34, 4.19, 17.79], [1.34, 0.65, 17.82], [3.66, 2.12, 7.68], [-1.25, 3.54, 7.68], [3.68, 2.12, 11.19], [-0.01, 2.83, 11.19], [-1.11, 2.06, 14.54], [-1.12, 3.47, 14.54], [-1.11, 2.07, 17.82], [0.12, 2.77, 17.78], [-0.02, 4.25, 7.68], [2.44, 1.41, 7.68], [-0.01, 4.25, 11.19], [3.68, 0.71, 11.19], [0.11, 4.18, 14.54], [2.57, 1.35, 14.54], [0.12, 4.2, 17.78], [3.79, 0.65, 17.79], [1.21, 2.12, 7.68], [1.21, 3.54, 7.68], [1.22, 2.12, 11.19], [2.45, 2.83, 11.19], [1.34, 2.05, 14.54], [1.34, 3.47, 14.54], [1.34, 2.07, 17.78], [2.58, 2.79, 17.78], [1.33, 0.61, 30.41], [0.51, 2.03, 28.24], [2.14, 2.03, 27.19], [1.33, 0.61, 26.11], [0.5, 2.02, 24.03], [1.32, 0.61, 21.94], [2.15, 2.01, 20.88], [0.54, 2.08, 19.82], [-1.12, 2.03, 30.41], [-1.95, 3.44, 28.24], [-0.31, 3.45, 27.19], [-1.13, 2.03, 26.11], [-1.94, 3.44, 24.03], [-1.13, 2.02, 21.94], [-0.33, 3.44, 20.88], [2.9, 3.44, 19.83], [1.33, 3.45, 30.41], [2.96, 0.61, 28.24], [-0.31, 0.61, 27.19], [1.33, 3.44, 26.11], [2.96, 0.61, 24.03], [1.32, 3.44, 21.94], [-0.31, 0.62, 20.88], [2.99, 0.55, 19.83]], "largest_force_eV_per_A": 0.087}, "notes_on_the_results": {"warnings": ["C has few states at its Fermi level, which its faces, strain or doping can therefore move, and it's calculated without spin–orbit coupling. On this k-mesh its slab shows a gap of 0.15 eV, within which that level is unsure, and the standard errors allow half of it."]}, "run_times": ["structure search with the learned potential PET-MAD and D3 (56 atoms): 155 s on 16 vCPUs (Intel Xeon).", "r²SCAN+rVV10 relaxation of a slab in our DFT code, 5 runs (24 to 56 atoms): 39 to 463 s each on 16 vCPUs (Intel Xeon).", "r²SCAN+rVV10 single point of a slab in our DFT code, 5 runs (24 to 56 atoms): 47 to 330 s each on 16 vCPUs (Intel Xeon)."]}